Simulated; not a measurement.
{"formula": "HfAu6Zn", "space_group": "C2/m", "property": "relaxed structure and formation energy", "method": {"name": "r²SCAN", "program": "our DFT code", "known_error": "On alloys and other crystals with few anions or none in our tests, it missed measured formation enthalpies by 0.05 eV per atom and volumes by 1.5% on average. Its competing phases and elements may have used any of our builds. Put on one zero, their energies agreed within 0.13 meV per atom in nine of ten, but about one magnetic run in fifty ended in another state."}, "notes": ["A learned potential took the relaxation's first steps, and DFT finished it. No distortion of lower symmetry was looked for, except any that an order of spins or orbitals brings, so the crystal may be unstable against one.", "The values with spin–orbit coupling rest on a further run, with no atom moved. All the others leave it out. In our tests on six compounds, our DFT code and VASP differed by 0.01 eV per atom on average in the coupling's effect on the formation energy.", "The hull is built from a list of measured and predicted phases of these elements, in the same method. Most of those were relaxed by a learned potential and then loosely by DFT, which in a few left the potential's cell as it was.", "In our tests the cohesive energies of 22 transition metals missed by 0.4 eV per atom on average, and a compound carries its elements' errors in proportion.", "The states at the Fermi level are averaged over about 0.1 eV.", "A label such as Au1 counts that element's sites, in the structure's order.", "The formation energy is relative to hcp Hf, fcc Au and hcp Zn.", "Our list of phases has no other structure of this formula, so none was compared."], "values": {"formation_energy_eV_per_atom": -0.297, "energy_above_hull_meV_per_atom": 40, "cohesive_energy_eV_per_atom": 3.84, "band_gap_eV": 0.0, "states_at_fermi_level_per_eV_per_atom": 0.3, "unenhanced_sommerfeld_coefficient_mJ_per_K2_per_mol_of_atoms": 0.7, "density_g_per_cm3": 17.06, "volume_Å3_per_atom": 17.35, "magnetic_order": "none", "formation_energy_with_spin_orbit_eV_per_atom": -0.314, "band_gap_with_spin_orbit_eV": 0.0, "states_at_fermi_level_with_spin_orbit_per_eV_per_atom": 0.31, "dimensions_of_bonding": 3, "is_polar": false, "nearest_neighbours_Å": {"Au–Zn": 2.75, "Au–Au": 2.84, "Hf–Au": 2.85}, "neighbours": {"Hf": "12 Au at 2.85 to 2.94 Å [cuboctahedron]", "Au1": "3 Zn (1 at 2.75 and 2 at 3.04 Å), 8 Au at 2.84 to 2.95 Å and 1 Hf at 2.85 Å [cuboctahedron]", "Au2": "8 Au (2 at 2.90, 4 at 2.92 and 2 at 2.94 Å), 3 Hf (1 at 2.91 and 2 at 2.93 Å) and 1 Zn at 2.91 Å [cuboctahedron]", "Au3": "2 Zn at 2.83 Å, 8 Au at 2.89 to 2.95 Å and 2 Hf at 2.94 Å [cuboctahedron]", "Zn": "12 Au at 2.75 to 3.04 Å [cuboctahedron]"}, "shortest_distances_of_other_pairs_Å": {"Hf–Zn": 3.99}, "lowest_mixture_of_other_formulas": [{"formula": "HfAu4", "space_group": "Pnma", "share_of_atoms": 0.625, "formation_energy_eV_per_atom": -0.433, "structure_is_by_analogy": true}, {"formula": "Au5Zn3", "space_group": "Ibam", "share_of_atoms": 0.25, "formation_energy_eV_per_atom": -0.192, "structure_is_from": "the Materials Project"}, {"formula": "Au3Zn", "space_group": "Cmce", "share_of_atoms": 0.125, "formation_energy_eV_per_atom": -0.149, "structure_is_from": "the Materials Project"}], "energy_above_that_mixture_meV_per_atom": 40}, "structure": {"cell": {"a": 9.203, "b": 4.173, "c": 7.971, "beta": 114.95}, "sites": [["Hf", "2a", 0, 0, 0], ["Au", "4i", 0.2351, 0, 0.3732], ["Au", "4i", 0.2543, 0, 0.874], ["Au", "4i", 0.4936, 0, 0.2574], ["Zn", "2c", 0, 0, 0.5]], "relaxed_in": "r²SCAN", "before_relaxation": {"source": "a calculated one from the Alexandria database", "space_group": "C2/m", "cell": {"a": 9.249, "b": 4.203, "c": 8.15, "beta": 115.66}, "sites": [["Hf", "2a", 0, 0, 0], ["Au", "4i", 0.2389, 0, 0.3735], ["Au", "4i", 0.2539, 0, 0.8747], ["Au", "4i", 0.4954, 0, 0.2543], ["Zn", "2c", 0, 0, 0.5]]}}, "notes_on_the_results": {"notes": ["No lower state came from starting with parallel or opposed spins."]}, "run_times": {"relaxation_and_ground_state": ["The learned potential PET-MAD, first guess at the structure, which DFT may not use (8 atoms): 11 s on 4 vCPUs (Intel Xeon).", "Our DFT code, r²SCAN single point, 7 runs (8 atoms): from 9 s (240 k-points, light settings) to 24 s (240 k-points, spin-polarised, light settings) on 4 vCPUs (AMD EPYC), summing to 1.8 min.", "Our DFT code, r²SCAN single point, 5 runs: from 8 s to 18 s (both of those: 16 atoms, 120 k-points, spin-polarised, light settings) on 16 vCPUs (AMD EPYC), summing to 68 s.", "Our DFT code, r²SCAN relaxation (8 atoms, 288 k-points, 5 steps): 14 s on 16 vCPUs (AMD EPYC).", "Our DFT code, r²SCAN single point with band energies (8 atoms, 375 k-points, bands at 432 k-points): 19 s on 16 vCPUs (AMD EPYC).", "Our DFT code, r²SCAN single point with density of states (8 atoms, 196 k-points, 1,568-point k-mesh for the density of states): 13 s on 16 vCPUs (AMD EPYC).", "Our DFT code, r²SCAN+SOC single point with density of states (8 atoms, 196 k-points, 1,568-point k-mesh for the density of states): 47 s on 16 vCPUs (AMD EPYC).", "Together these used 51 vCPU-minutes."]}}